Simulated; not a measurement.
{"formula": "BaMnF4", "space_group": "I4_1/amd", "property": "effective masses", "method": {"name": "r²SCAN+U without spin–orbit coupling or phonons, as the bare bands' conductivity masses, averaged over each edge's carriers at 300 K", "program": "The DFT code and BoltzTraP2 26.3.1"}, "notes": ["A carrier's mass is the harmonic mean over directions.", "The distance to the next band is the least at one k-point, among the states within 0.1 eV of the edge.", "The moments are held in their order, which a real crystal may have lost at 300 K. Another order, even of nearly the same energy, can halve or double a heavy mass.", "Values are capped at 50 mₑ. A heavier mass is only rough, and the interpolation's noise can make it far too light.", "These masses can depend strongly on the U, and with the same U two codes differed by a quarter in one of our tests. Real carriers in such a crystal may hop as small polarons, which are left out.", "Coordinates of k are in the reciprocal axes of the conventional cell.", "The remaining notes are on the crystal's structure and ground state.", "In our tests on five chlorides and bromides, the gap in r²SCAN with a U was up to 1.5 eV too narrow. We have tested no fluoride, whose gap may be several eV too narrow.", "r²SCAN+U can choose the wrong magnetic order, or give one to a crystal that really has none."], "caution": "Some of these results are doubtful; see the notes after them.", "structure": {"origin_choice": 2, "cell": {"a": 8.02, "c": 7.469}, "sites": [["Ba", "4a", 0, 0.75, 0.125], ["Mn", "4b", 0, 0.25, 0.375], ["F", "16h", 0, 0.0729, 0.1877]], "relaxed_in": "r²SCAN+U (U = 1.7 eV on Mn)", "starting_structure": "a calculated one from the Alexandria database"}, "values": {"electron_mass_mₑ": 0.66, "electron_masses_by_direction_mₑ": {"in the ab plane": 0.66, "along c": 0.67}, "electron_density_of_states_mass_mₑ": 0.65, "effective_density_of_conduction_states_at_300_K_per_cm3": 1.3e+19, "conduction_bottom_at": "Γ", "distance_to_the_next_conduction_band_of_its_spin_eV": 1.77, "hole_mass_mₑ": 10, "hole_masses_by_direction_mₑ": {"in the ab plane": 7.0, "along c": "over 50"}, "hole_density_of_states_mass_mₑ": 27, "effective_density_of_valence_states_at_300_K_per_cm3": 3.5e+21, "valence_top_at": "zone-boundary point k = (1, 0, 0)", "distance_to_the_next_valence_band_of_its_spin_eV": 0.0}, "ground_state": {"method": "r²SCAN+U", "program": "dft", "energy_above_hull_meV_per_atom": 103, "magnetic_order": "antiferromagnetic", "kind_of_order_is_decided_in_this_method": false}, "notes_on_the_results": {"notes": ["Holes, whose edge lies at the zone-boundary point k = (1, 0, 0): 7.05 mₑ in the ab plane and 390 along c, with a harmonic mean of 10.5. Their density-of-states mass, with all bands and valleys, is 26.7 mₑ. Two bands of one spin meet at the edge, to within 5 meV.", "The remaining notes are on the crystal's structure and ground state.", "The crystal lies 103 meV per atom above another structure of this formula, a measured one (COD 2104461) in space group Cmc2_1.", "The magnetic order is undecided, since the lowest states are too close to rank with confidence.", "The gap depends on the order: in r²SCAN+U and on the same k-points, another state, with a net moment of 5.0 μB per formula unit, has a gap that is 0.26 eV narrower."], "on_the_method": {"known_error": "We have no test on magnets or on bands as narrow as its holes', whose masses depend strongly on the functional and the U, and whose real carriers often hop as small polarons."}}, "run_times": {"this_property": ["r²SCAN+U single point with band energies, 5 runs (12 atoms, 192 k-points, spin-polarised): from 15 s (bands at 30 k-points) to 54 s (bands at 320 k-points) on 16 vCPUs (AMD EPYC), summing to 3.1 min.", "r²SCAN+U single point with band energies (12 atoms, 192 k-points, bands at 1 k-point, spin-polarised): 28 s on 4 vCPUs (AMD EPYC).", "BoltzTraP2, band interpolation and Boltzmann transport (12 atoms, 6 bands, 298 irreducible k-points): 6 s on 4 vCPUs (AMD EPYC).", "Together these used 53 vCPU-minutes."]}}